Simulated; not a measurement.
{"formula": "URh6Pb", "space_group": "P4/mmm", "property": "optical response and colour of a metal", "method": {"name": "r²SCAN", "program": "dft", "known_error": "In our tests on 21 metals, its reflectance near 633 nm missed the measured one by 4 percentage points in the median, but by 19 to 28 in copper, TiN and AuAl₂, and in an earlier test by 38 in VN."}, "notes": ["The spectrum is that of independent particles, without local fields or spin–orbit coupling. The free electrons' damping isn't calculated, but taken as 0.1 eV. The transitions between bands are smeared by 0.1 eV, and their lifetimes, which would smooth peaks and dips, are left out.", "A reflectance is a flat surface's at normal incidence, and the colour is that of its mirror reflection in daylight. They and ε are means over polarisations. The film is free-standing and has that mean ε, and the sunlight is AM1.5G. The sphere is far smaller than the wavelength, and a value for a range is a mean over photon energy. The dip is the lowest clear local minimum from 390 to 750 nm, and its place is only rough.", "The lowest plasmon is taken as the first energy at which ε₁ rises through zero with an ε₂ under 2, or under 5 if that zero is sharp.", "The remaining notes are on the crystal's structure and ground state.", "DFT can miss strong correlation in the 5f bands of uranium, so the real states at the Fermi level may be quite different."], "values": {"unscreened_plasma_energy_of_free_electrons_eV": 4.2, "least_unscreened_plasma_energy_over_polarisations_eV": 4.14, "polarisation_of_plasmon_and_onset": "none, as they are those of the mean ε", "lowest_plasmon_eV": null, "interband_onset_eV": null, "reflectance_percent": {"450 nm": 61, "550 nm": 59, "633 nm": 61, "650 nm": 61}, "permittivity_at_633_nm": {"ε1": -0.37, "ε2": 31}, "dip_in_reflectance": {"wavelength_nm": 490, "reflectance_percent": 58}, "interband_ε2": {"0.5 eV": 50, "0.75 eV": 58, "1 eV": 57, "1.25 eV": 53, "1.5 eV": 39, "2 eV": 30, "3 eV": 23, "5 eV": 9.4}, "plasmonic_quality_−ε1/ε2_at_633_nm": 0.01, "colour_CIELAB": {"L*": 82, "a*": 2, "b*": -1, "C*": 2}, "sunlight_absorbed_by_an_opaque_piece_percent": 36, "daylight_through_a_10_nm_film_percent": 15, "width_of_hyperbolic_range_eV": 0.0, "absorption_of_a_small_sphere_in_water_um2_per_um3": {"400 to 700 nm": 9.4, "700 to 1350 nm": 3.2}, "mean_interband_ε2_from_800_to_2500_nm": 53}, "structure": {"cell": {"a": 3.999, "c": 7.953}, "sites": [["U", "1a", 0, 0, 0], ["Rh", "1c", 0.5, 0.5, 0], ["Rh", "1d", 0.5, 0.5, 0.5], ["Rh", "4i", 0, 0.5, 0.2397], ["Pb", "1b", 0, 0, 0.5]], "relaxed_in": "r²SCAN", "starting_structure": "a guess, made by putting other elements into another crystal's structure, and relaxing or resizing it with learned potentials"}, "ground_state": {"method": "r²SCAN", "program": "dft", "energy_above_hull_meV_per_atom": 0, "magnetic_order": "none"}, "notes_on_the_results": {"notes": ["The free electrons' plasma energy is 4.20 eV (4.2 across c and 4.1 along c). The mean ε₁ first rises through zero at 0.58 eV, but with an ε₂ of 62 that is too damped to count as a plasmon. The mean ε has no plasmon up to 24 eV.", "The mean ε₂ of the transitions between bands is already over 1 at 0.3 eV, the lowest energy that is looked at, so no onset is given.", "At 633 nm, by axis, ε is −2.8 + 31i across c and 4.5 + 31i along c. Depending on the polarisation, it reflects 62% across c and 58% along c, a contrast of 4 points.", "The absorption of a small sphere of it in water has no strong, clear peak between 0.5 and 5 eV, but rises to 57 μm² per μm³ by 5 eV. The sphere's plasmon needs ε₁ near −3.5 and a small ε₂.", "From 1.44 eV to 2.40 eV, ε₁ is negative for one polarisation and positive for another, and that is the widest of several such stretches. But to count as hyperbolic it has to be larger in size than ε₂ in both, and no such range is 0.05 eV wide. Within that stretch it comes nearest at 1.72 eV, where ε is −5.1 + 35i across c and 5.2 + 32i along c.", "Correlation, which makes the electrons of a narrow f band heavier, is left out, so the real plasma energies are probably lower. r²SCAN misplaces the f levels of uranium, so the transitions from or to them are unreliable."]}, "run_times": {"this_property": ["r²SCAN single point with independent-particle optics (8 atoms, 486 k-points, 148 bands, k·p interpolation between the k-points): 51 s on 4 vCPUs (AMD EPYC)."]}}